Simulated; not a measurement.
{"formula": "Ba3Au2Bi4", "space_group": "C2/m", "property": "plasma frequency and Fermi velocity", "method": {"name": "r²SCAN+rVV10", "program": "The DFT code and BoltzTraP2 26.3.1", "known_error": "In our tests on 28 metals, its plasma frequencies missed the measured ones by 13% in the median and were mostly too high, most of all in the magnets Fe and FeSn, at 1.7 and 2.6 times the measured."}, "notes": ["BoltzTraP2 interpolated the bands from 466 irreducible k-points. The sums over the Fermi surface are at 300 K, without spin–orbit coupling. The plasma frequency is Drude's, unscreened. All electrons are taken to have one mean free path λ, which isn't calculated. Correlations that make electrons heavier are left out."], "values": {"plasma_frequency_eV": 2.27, "rms_fermi_velocity_1e5_m_per_s": 4.46, "resistivity_times_mean_free_path_1e-16_ohm_m2": 45.5, "lowest_plasma_frequency_eV": 0.99, "highest_plasma_frequency_eV": 3.02, "resistivity_times_mean_free_path_along_best_axis_1e-16_ohm_m2": 27.3, "resistivity_times_mean_free_path_along_worst_axis_1e-16_ohm_m2": 180}, "structure": {"cell": {"a": 13.089, "b": 5.012, "c": 9.814, "beta": 103.89}, "sites": [["Ba", "2a", 0, 0, 0], ["Ba", "4i", 0.3429, 0, 0.3301], ["Au", "4i", 0.4059, 0, 0.7241], ["Bi", "4i", 0.0759, 0, 0.3921], ["Bi", "4i", 0.2862, 0, 0.9275]], "relaxed_in": "r²SCAN+rVV10", "starting_structure": "a calculated one from the Alexandria database"}, "ground_state": {"method": "r²SCAN+rVV10", "program": "dft", "energy_above_hull_meV_per_atom": 93, "magnetic_order": "none"}, "notes_on_the_results": {"notes": ["The plasma frequency is 3.02 eV at 18° from [10−1], 2.30 along b and 0.99 along [101], with a root mean square of 2.27. On their own k-mesh, these sums have 0.34 states per eV and atom at the Fermi level.", "The resistivity times λ is 27.3 × 10⁻¹⁶ Ω m² at 18° from [10−1], 42.1 along b and 180 along [101], with a harmonic mean of 45.5."]}, "run_times": {"this_property": ["r²SCAN+rVV10 single point with band energies, 5 runs (9 atoms, 162 k-points): from 10 s (bands at 69 k-points) to 27 s (bands at 466 k-points) on 16 vCPUs, summing to 90 s.", "BoltzTraP2, band interpolation and Boltzmann transport, 3 runs (9 atoms, 4 bands): from 2 s (69 irreducible k-points) to 3 s (466 irreducible k-points) on 4 vCPUs (AMD EPYC), summing to 8 s.", "Together these used 25 vCPU-minutes."]}}